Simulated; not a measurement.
{"formula": "V15Rh", "space_group": "Pm-3m", "property": "relaxed structure and formation energy", "method": {"name": "r²SCAN", "program": "dft", "known_error": "On magnetic metals in our tests, it missed measured formation enthalpies by 0.08 eV per atom and volumes by 2% on average. Its competing phases and elements may have used any of our builds. Put on one zero, their energies agreed within 0.13 meV per atom in nine of ten, but about one magnetic run in fifty ended in another state."}, "notes": ["A learned potential took the relaxation's first steps, and DFT finished it. No distortion of lower symmetry was looked for, except any that an order of spins or orbitals brings, so the crystal may be unstable against one.", "The hull is built from a list of measured and predicted phases of these elements, in the same method. Most of those were relaxed by a learned potential and then loosely by DFT, which in a few left the potential's cell as it was.", "In our tests the cohesive energies of 22 transition metals missed by 0.4 eV per atom on average, and a compound carries its elements' errors in proportion.", "The states at the Fermi level are averaged over about 0.1 eV.", "A label such as V1 counts that element's sites, in the structure's order.", "The formation energy is relative to bcc V and fcc Rh.", "Our list of phases has no other structure of this formula, so none was compared.", "r²SCAN can give a metal moments that are too large, or that the real one lacks, and can choose the wrong order."], "caution": "Some of these results are doubtful; see the notes after them.", "values": {"formation_energy_eV_per_atom": -0.111, "energy_above_hull_meV_per_atom": 0, "cohesive_energy_eV_per_atom": 4.83, "band_gap_eV": 0.0, "states_at_fermi_level_per_eV_per_atom": 1.35, "unenhanced_sommerfeld_coefficient_mJ_per_K2_per_mol_of_atoms": 3.18, "density_g_per_cm3": 6.78, "volume_Å3_per_atom": 13.26, "magnetic_order": "ferromagnetic", "kind_of_order_is_decided_in_this_method": false, "net_moment_μB_per_formula_unit": 2.41, "dimensions_of_bonding": 3, "is_polar": false, "nearest_neighbours_Å": {"V–V": 2.56, "V–Rh": 2.6}, "neighbours": {"V1": "14 V (8 at 2.56 and 6 at 2.98 Å)", "V2": "12 V (8 at 2.59 and 4 at 2.98 Å) and 2 Rh at 2.98 Å", "V3": "14 V (8 at 2.58 and 6 at 2.98 Å)", "V4": "13 V (7 at 2.56 to 2.59 and 6 at 2.96 to 3.01 Å) and 1 Rh at 2.60 Å", "Rh": "14 V (8 at 2.60 and 6 at 2.98 Å)"}, "lowest_mixture_of_other_formulas": [{"formula": "V11Rh", "space_group": "Immm", "share_of_atoms": 0.75, "formation_energy_eV_per_atom": -0.146, "structure_is_by_analogy": true}, {"formula": "V", "share_of_atoms": 0.25}], "energy_above_that_mixture_meV_per_atom": -1}, "structure": {"cell": {"a": 5.965}, "sites": [["V", "1a", 0, 0, 0], ["V", "3c", 0, 0.5, 0.5], ["V", "3d", 0.5, 0, 0], ["V", "8g", 0.2481, 0.2481, 0.2481], ["Rh", "1b", 0.5, 0.5, 0.5]], "relaxed_in": "r²SCAN", "before_relaxation": {"source": "a guess, made by putting other elements into another crystal's structure, and relaxing or resizing it with learned potentials", "space_group": "Pm-3m", "cell": {"a": 5.957}, "sites": [["V", "1a", 0, 0, 0], ["V", "3c", 0, 0.5, 0.5], ["V", "3d", 0.5, 0, 0], ["V", "8g", 0.2481, 0.2481, 0.2481], ["Rh", "1b", 0.5, 0.5, 0.5]]}}, "notes_on_the_results": {"notes": ["The relaxed crystal is itself among the listed phases, one built by analogy with a form of Fe₁₅Co.", "The magnetic order is undecided, since the lowest states are too close to rank with confidence."]}, "run_times": {"relaxation_and_ground_state": ["The learned potential PET-OMat, first guess at the structure, which DFT may not use (16 atoms): 14 s on 4 vCPUs (AMD EPYC).", "r²SCAN single point, 13 runs (16 atoms): from 11 s (256 k-points, light settings) to 50 s (256 k-points, spin-polarised, light settings) on 4 vCPUs (AMD EPYC), summing to 5.7 min.", "r²SCAN single point, 6 runs (spin-polarised): from 15 s (16 atoms, 1,024 k-points) to 86 s (32 atoms, 128 k-points, light settings) on 16 vCPUs (AMD EPYC), summing to 4.4 min.", "r²SCAN relaxation, 3 runs: from 9 s (16 atoms, 256 k-points, 5 steps) to 88 s (32 atoms, 5×5×5 k-mesh, spin-polarised, 8 steps) on 16 vCPUs (AMD EPYC), summing to 1.9 min.", "r²SCAN single point with band energies (16 atoms, 1,024 k-points, bands at 72 k-points, spin-polarised): 25 s on 16 vCPUs (AMD EPYC).", "Together these used 2.2 vCPU-hours."]}}